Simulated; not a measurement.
{"property": "hyperfine couplings of a paramagnetic defect, as ESR and ENDOR would see them", "host": "4H-SiC", "formula": "SiC", "defect": "F on a site of C next to Sc on a site of Si", "symbol": "F_C–Sc_Si", "charge": -1, "spin_S": "1/2", "lies_on": "the hexagonal site of Si and the quasi-cubic site of C", "method": "Every coupling is calculated by DFT, and not measured, in the plane-wave PAW program VASP 6.6.1 (a patched build), with the tensors as in Szász, Hornos, Marsman and Gali (Phys. Rev. B 88, 075202). Each is under its method's name: the screened hybrid HSE06; DD-PBE0, an unscreened hybrid with a share of 1/ε∞ = 0.151 of exact exchange (with ε∞ from r²SCAN in our DFT code); the meta-GGA r²SCAN; or the GGA PBEsol. With less exact exchange a trapped carrier tends to spread further. The cell has 160 sites, on r²SCAN's lattice from our DFT code, with the Γ point alone, a cutoff of 400 eV and the PAW files C, F, Sc_sv and Si_GW. The starting structure and the spin came from an earlier search over sites, shapes and spins, in r²SCAN and HSE06 in our DFT code. HSE06 relaxed it at that spin, aiming at forces under 0.05 eV/Å. Each method was then made self-consistent at that one structure and spin, from HSE06's orbitals. To show the one k-point's error, which is probably smaller in the hybrids, PBEsol was also run on a 2×2×2 Monkhorst–Pack mesh. The contact term includes VASP's perturbative term for the core's polarisation at C, F and Sc, which VASP finds with a GGA's potential in every method. It leaves out the frozen core's polarisation at Si. The calculation is scalar-relativistic, with no spin–orbit coupling, and so has no g shift and no orbital term. It has no vibrations either. Nuclear spins, moments and abundances are from EasySpin's table, after Stone (IAEA INDC(NDS)-0658 and 0650).", "lab_check": "For nuclei other than transition-metal guests' own, the method passed its check against 73 measured couplings of 45 centres: HSE06's median error in a coupling's size was 7%, with 65 within 30%. DD-PBE0's was 7%, r²SCAN's 10% and PBEsol's 19%. HSE06's median error in 16 measured quadrupole couplings' sizes was 8%, and 58 of 71 centres had the point group of their source's model. Signs weren't checked, and many of the measured values were read from abstracts or from others' tables. Another 8 measured centres have no finished calculation.", "known_error": "In tests in HSE06 on a few centres, the largest coupling of the atom with the most spin changed by up to 7% in a cell twice as large (5 centres, in SiC, AlN, Si₃N₄ and HfO₂), by up to 3% with a higher cutoff and finer grids (9 centres), and by under 1% when relaxed further (10). In the first two of those tests, weaker couplings changed by up to 11% and 6%. All of those were at the Γ point. For five more centres in smaller cells of InGaZnO₄, In₂O₃ and ZnO, three of them at a mean-value point, the higher cutoff and finer grids changed none by over 4%. In narrower gaps the spin reaches further, and the errors are larger: for Se⁺ in Si, in PBEsol, 512 sites on a mesh changed the nearest Si's coupling by about 20%, and a weaker one by over a factor of two. Each PAW file was tested on a few small radicals or free ions, against all-electron X2C in PySCF in the same functional, with the coupling's operator by our own code. Each isotope below has VASP's error in a for the worst test with s-like spin, and for the worst with pure p or d spin, whose a comes from polarisation alone, where there was such a test. Those errors are percentages of the all-electron HSE06 value, and a positive one lies on the side away from zero. With p or d spin, much of r²SCAN's and PBEsol's difference from HSE06 in a is this error in the core's treatment, so b and the atoms' spins compare the functionals more fairly. The field gradients weren't tested in that way. Quadrupole couplings of B, Zn, Ga, Ge and In may be somewhat off. Searching 61 defects again, with three times the random moves, found a lower state at 7 of their 183 stable charges (4%).", "definitions": "Couplings are for H = S·A·I, with the state's whole spin S, and include the sign of the isotope's magnetic moment. The isotropic part a is the contact term. The axial part b is half of the dipolar principal value of largest size, so an axial tensor has a + 2b along its axis and a − b across it. At g = 2, 28.0 MHz splits a line by 1 mT. Vzz is the electric field gradient's principal value of largest size, and η is |Vxx − Vyy|/|Vzz|. In the methods other than HSE06, b and Vzz are from the principal values whose axes lie nearest to HSE06's. An atom's spin is the net spin, in electrons, of all the space that is nearer to it than to any other atom, so a vacancy's is shared among its neighbours. The parts by angular momentum are those within its PAW sphere, which misses much of a diffuse orbital and can take in some of a neighbour's. Places are in Å from the defect's middle. They and the axes are in the Cartesian frame of the primitive cell below. A small v is a vacancy.", "structure_in_HSE06": {"in_words": "One F lies 0.85 Å from a 4-fold site of C, with 1 Si at 1.61 Å and 1 Sc at 2.02 Å. One Sc lies on a 4-fold site of Si, with 1 F at 2.02 Å and 3 C at 2.13 to 2.17 Å. Those two atoms are 2.02 Å apart.", "atoms_as_element_x_y_z_spin": ["F 0.61 -0.33 -0.73 0.05", "Sc -0.61 0.33 0.73 0.21", "Si 0.66 -0.39 -2.34 0.00", "C -0.83 0.46 2.85 0.00", "C -0.84 2.38 0.05 0.00", "C -2.50 -0.49 0.04 0.00", "Si 2.22 0.47 0.92 0.20", "Si 0.68 -2.17 0.92 0.20", "C 0.67 1.44 -2.53 0.00", "C -0.91 -1.32 -2.53 0.00", "C 2.24 -1.31 -2.51 0.00"]}, "spin_on_all_atoms_by_element": {"HSE06": {"C": 0.2, "F": 0.05, "Sc": 0.21, "Si": 0.53}, "DD-PBE0": {"C": 0.21, "F": 0.05, "Sc": 0.21, "Si": 0.53}, "r²SCAN": {"C": 0.21, "F": 0.05, "Sc": 0.21, "Si": 0.53}, "PBEsol": {"C": 0.24, "F": 0.05, "Sc": 0.19, "Si": 0.53}, "PBEsol on the mesh": {"C": 0.25, "F": 0.05, "Sc": 0.18, "Si": 0.52}}, "isotopes": {"¹⁹F": {"I": "1/2", "γ/2π_MHz/T": 40.078, "natural_abundance_percent": 100.0, "tests_on_radicals": {"with s-like spin": {"all_electron_a_in_HSE06_MHz": 999, "VASP's_error_percent": {"HSE06": -1, "r²SCAN": 7, "PBEsol": 0}}, "with pure p spin": {"all_electron_a_in_HSE06_MHz": 153, "VASP's_error_percent": {"HSE06": 32, "r²SCAN": 205, "PBEsol": 59}}, "VASP's_error_in_b_in_HSE06_percent": 1}}, "⁴⁵Sc": {"I": "7/2", "γ/2π_MHz/T": 10.359, "Q_barn": -0.22, "natural_abundance_percent": 100.0, "tests_on_radicals": {"with pure d spin": {"all_electron_a_in_HSE06_MHz": -230, "VASP's_error_percent": {"HSE06": 3, "r²SCAN": -24, "PBEsol": 4}}, "with s-like spin": {"all_electron_a_in_HSE06_MHz": 1569, "VASP's_error_percent": {"HSE06": -4, "r²SCAN": 1, "PBEsol": -4}}, "VASP's_error_in_b_in_HSE06_percent": 13}}, "²⁹Si": {"I": "1/2", "γ/2π_MHz/T": -8.465, "natural_abundance_percent": 4.6832, "tests_on_radicals": {"with s-like spin": {"all_electron_a_in_HSE06_MHz": -416, "VASP's_error_percent": {"HSE06": 1, "r²SCAN": -5, "PBEsol": 2}}, "with pure p spin": {"all_electron_a_in_HSE06_MHz": -145, "VASP's_error_percent": {"HSE06": 3, "r²SCAN": -15, "PBEsol": 8}}, "VASP's_error_in_b_in_HSE06_percent": -1}}, "¹³C": {"I": "1/2", "γ/2π_MHz/T": 10.708, "natural_abundance_percent": 1.07, "tests_on_radicals": {"with s-like spin": {"all_electron_a_in_HSE06_MHz": 288, "VASP's_error_percent": {"HSE06": 1, "r²SCAN": 9, "PBEsol": 5}}, "with pure p spin": {"all_electron_a_in_HSE06_MHz": 83.2, "VASP's_error_percent": {"HSE06": 5, "r²SCAN": 40, "PBEsol": 19}}, "VASP's_error_in_b_in_HSE06_percent": 3}}}, "about_the_shells": "No symmetry was imposed on the runs. The approximate point group has those of the crystal's operations that keep the nearby atoms within 0.07 Å (0.2 Å in a flexible network, if its bonds match), and the main spins and their couplings within 15%, in HSE06 or on a mesh if one was run. Spins and tensors are averaged over it, since the supercell and its k-point often have less symmetry than the defect. Where they split like nuclei by more than that, the group found is too low. A shell is the nuclei of one element that lie about as far from the defect's middle and whose principal values match within about 5% of the largest, by symmetry or by chance. Its values are their mean, and its place, neighbours and axis are those of one of them. Only the defect's own atoms, those with the most spin and the most strongly coupled are given, and none that lies nearly as close to the defect's image in the next cell. The values are for one frozen structure, whose spin can be gathered on fewer atoms than ESR finds. A real centre that hops or tunnels between like distortions shows their average, and one on another of the host's sites may differ.", "approximate_point_group": "Cs", "shells": [{"nucleus": "¹⁹F", "count": 1, "role": "the defect's own", "place_Å": "0.61 -0.33 -0.73", "from_the_nearest_atom_with_the_most_spin_Å": 2.02, "neighbours": "1 Si at 1.61 Å and 1 Sc at 2.02 Å", "spin_on_each_atom": {"HSE06": 0.052, "DD-PBE0": 0.051, "r²SCAN": 0.052, "PBEsol": 0.049, "PBEsol on the mesh": 0.049}, "spin_in_its_sphere_in_HSE06": {"p": 0.022}, "isotropic_a_MHz": {"HSE06": 49.0, "DD-PBE0": 40.5, "r²SCAN": 97.0, "PBEsol": 18.3, "PBEsol on the mesh": 18.0}, "core's_part_of_a_in_HSE06_MHz": -38.8, "axial_b_MHz": {"HSE06": 52.9, "DD-PBE0": 52.5, "r²SCAN": 52.3, "PBEsol": 50.3, "PBEsol on the mesh": 49.9}, "principal_values_in_HSE06_MHz": [155, -12.4, 4.69], "axis_of_b_in_HSE06": "0.50 0.87 0.00"}, {"nucleus": "⁴⁵Sc", "count": 1, "role": "the defect's own and the one with the most spin in HSE06", "place_Å": "-0.61 0.33 0.73", "neighbours": "1 F at 2.02 Å and 3 C at 2.13 to 2.17 Å", "spin_on_each_atom": {"HSE06": 0.212, "DD-PBE0": 0.207, "r²SCAN": 0.208, "PBEsol": 0.189, "PBEsol on the mesh": 0.183}, "spin_in_its_sphere_in_HSE06": {"s": 0.004, "p": 0.028, "d": 0.134}, "isotropic_a_MHz": {"r²SCAN": 44.9}, "core's_part_of_a_in_HSE06_MHz": -24.6, "axial_b_MHz": {"HSE06": 24.2, "DD-PBE0": 24.0, "r²SCAN": 23.5, "PBEsol": 23.0, "PBEsol on the mesh": 24.5}, "principal_values_in_HSE06_MHz": [66.9, -17.7, 6.42], "axis_of_b_in_HSE06": "0.50 0.87 0.00", "quadrupole_coupling_eQVzz/h_MHz": {"HSE06": 10.3, "DD-PBE0": 10.6, "r²SCAN": 10.9, "PBEsol": 11.6, "PBEsol on the mesh": 11.0}, "η_in_HSE06": 0.59}, {"nucleus": "²⁹Si", "count": 2, "place_Å": "2.22 0.47 0.92", "from_the_nearest_atom_with_the_most_spin_Å": 2.84, "neighbours": "3 C at 1.87 to 1.94 Å", "spin_on_each_atom": {"HSE06": 0.197, "DD-PBE0": 0.191, "r²SCAN": 0.196, "PBEsol": 0.173, "PBEsol on the mesh": 0.175}, "spin_in_its_sphere_in_HSE06": {"s": 0.028, "p": 0.074, "d": 0.005}, "isotropic_a_MHz": {"HSE06": -249, "DD-PBE0": -235, "r²SCAN": -261, "PBEsol": -206, "PBEsol on the mesh": -211}, "axial_b_MHz": {"HSE06": -26.4, "DD-PBE0": -25.3, "r²SCAN": -26.6, "PBEsol": -22.1, "PBEsol on the mesh": -22.3}, "principal_values_in_HSE06_MHz": [-302, -225, -220], "axis_of_b_in_HSE06": "0.94 0.23 0.25"}, {"nucleus": "¹³C", "count": 2, "place_Å": "2.21 2.24 0.12", "from_the_nearest_atom_with_the_most_spin_Å": 3.46, "neighbours": "4 Si at 1.88 to 1.94 Å", "spin_on_each_atom": {"HSE06": 0.047, "DD-PBE0": 0.046, "r²SCAN": 0.046, "PBEsol": 0.043, "PBEsol on the mesh": 0.045}, "spin_in_its_sphere_in_HSE06": {"s": 0.006, "p": 0.017}, "isotropic_a_MHz": {"HSE06": 41.7, "DD-PBE0": 40.0, "r²SCAN": 45.7, "PBEsol": 35.5, "PBEsol on the mesh": 36.0}, "core's_part_of_a_in_HSE06_MHz": -2.52, "axial_b_MHz": {"HSE06": 3.49, "DD-PBE0": 3.38, "r²SCAN": 3.51, "PBEsol": 3.04, "PBEsol on the mesh": 3.2}, "principal_values_in_HSE06_MHz": [48.7, 38.4, 38.0], "axis_of_b_in_HSE06": "0.50 0.81 -0.30"}, {"nucleus": "²⁹Si", "count": 2, "place_Å": "-0.85 -4.84 0.74", "from_the_nearest_atom_with_the_most_spin_Å": 5.18, "neighbours": "4 C at 1.88 to 1.90 Å", "spin_on_each_atom": {"HSE06": 0.02, "DD-PBE0": 0.021, "r²SCAN": 0.021, "PBEsol": 0.022, "PBEsol on the mesh": 0.021}, "spin_in_its_sphere_in_HSE06": {"s": 0.003, "p": 0.005, "d": 0.004}, "isotropic_a_MHz": {"HSE06": -28.7, "DD-PBE0": -28.8, "r²SCAN": -30.9, "PBEsol": -28.7, "PBEsol on the mesh": -26.6}, "axial_b_MHz": {"HSE06": -2.04, "DD-PBE0": -1.99, "r²SCAN": -2.24, "PBEsol": -1.79, "PBEsol on the mesh": -1.78}, "principal_values_in_HSE06_MHz": [-32.7, -27.1, -26.1], "axis_of_b_in_HSE06": "-0.30 0.76 -0.58"}, {"nucleus": "¹³C", "count": 2, "place_Å": "2.27 0.49 2.79", "from_the_nearest_atom_with_the_most_spin_Å": 3.55, "neighbours": "4 Si at 1.84 to 1.90 Å", "spin_on_each_atom": {"HSE06": 0.024, "DD-PBE0": 0.024, "r²SCAN": 0.023, "PBEsol": 0.025, "PBEsol on the mesh": 0.025}, "spin_in_its_sphere_in_HSE06": {"s": 0.002, "p": 0.009}, "isotropic_a_MHz": {"HSE06": 10.9, "DD-PBE0": 10.3, "r²SCAN": 11.9, "PBEsol": 8.63, "PBEsol on the mesh": 8.57}, "core's_part_of_a_in_HSE06_MHz": -1.84, "axial_b_MHz": {"HSE06": 2.39, "DD-PBE0": 2.37, "r²SCAN": 2.42, "PBEsol": 2.3, "PBEsol on the mesh": 2.35}, "principal_values_in_HSE06_MHz": [15.6, 8.71, 8.25], "axis_of_b_in_HSE06": "0.63 0.25 0.73"}, {"nucleus": "¹³C", "count": 2, "place_Å": "3.75 4.92 0.13", "from_the_nearest_atom_with_the_most_spin_Å": 6.36, "neighbours": "4 Si at 1.88 to 1.89 Å", "spin_on_each_atom": {"HSE06": 0.011, "DD-PBE0": 0.011, "r²SCAN": 0.011, "PBEsol": 0.012, "PBEsol on the mesh": 0.012}, "spin_in_its_sphere_in_HSE06": {"s": 0.002, "p": 0.004}, "isotropic_a_MHz": {"HSE06": 12.5, "DD-PBE0": 13.2, "r²SCAN": 14.4, "PBEsol": 16.1, "PBEsol on the mesh": 13.8}, "core's_part_of_a_in_HSE06_MHz": -0.58, "axial_b_MHz": {"HSE06": 0.88, "DD-PBE0": 0.88, "r²SCAN": 0.9, "PBEsol": 0.85, "PBEsol on the mesh": 0.91}, "principal_values_in_HSE06_MHz": [14.2, 11.6, 11.5], "axis_of_b_in_HSE06": "0.09 0.98 -0.17"}, {"nucleus": "²⁹Si", "count": 2, "place_Å": "3.79 -0.41 3.32", "from_the_nearest_atom_with_the_most_spin_Å": 5.16, "neighbours": "4 C at 1.84 to 1.89 Å", "spin_on_each_atom": {"HSE06": 0.007, "DD-PBE0": 0.007, "r²SCAN": 0.007, "PBEsol": 0.007, "PBEsol on the mesh": 0.007}, "spin_in_its_sphere_in_HSE06": {"s": 0.001, "p": 0.002, "d": 0.001}, "isotropic_a_MHz": {"HSE06": -8.91, "DD-PBE0": -8.72, "r²SCAN": -9.81, "PBEsol": -8.02, "PBEsol on the mesh": -8.3}, "axial_b_MHz": {"HSE06": -0.99, "DD-PBE0": -0.96, "r²SCAN": -1.07, "PBEsol": -0.86, "PBEsol on the mesh": -0.83}, "principal_values_in_HSE06_MHz": [-10.9, -8.01, -7.84], "axis_of_b_in_HSE06": "-0.69 0.72 -0.06"}], "agreement_between_methods": {"about": "Each is against HSE06. The overlap is 1 − Σ|s − s′|/Σ(|s| + |s′|) over all atoms, and is 1 where their spins are the same. The counts and the mean are over the shells above that have a principal value of 5 MHz or more in HSE06, and the mean is of the changes' sizes, in the principal value whose axis lies nearest to that of HSE06's largest.", "DD-PBE0": {"overlap_of_the_atoms'_spins": 0.98, "shells_with_the_same_sign_of_a": "8 of 8", "same_strongest_shell": true, "mean_change_in_the_largest_principal_value_percent": 4}, "r²SCAN": {"overlap_of_the_atoms'_spins": 0.98, "shells_with_the_same_sign_of_a": "8 of 8", "same_strongest_shell": true, "mean_change_in_the_largest_principal_value_percent": 15}, "PBEsol": {"overlap_of_the_atoms'_spins": 0.92, "shells_with_the_same_sign_of_a": "8 of 8", "same_strongest_shell": true, "mean_change_in_the_largest_principal_value_percent": 16}}, "host_crystal": {"space_group": "P6_3mc", "primitive_cell_Å": ["3.0779 0.0000 0.0000", "-1.5390 2.6655 0.0000", "0.0000 0.0000 10.0772"], "supercell_matrix": [[0, 4, 0], [2, -1, -1], [-5, -2, 0]], "nearest_image_Å": 12.3}, "run_times": ["a rough start in PBEsol or PBEsol+U, an HSE06 relaxation, and the couplings in HSE06 and then in the three other methods, and in PBEsol on a mesh, in VASP (160 atoms): 4,352 s on 16 vCPUs (AMD EPYC)."]}